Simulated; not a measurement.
{"formula": "La3NiGa10", "space_group": "Pmmm", "property": "orbital make-up of the electronic states", "method": {"name": "r²SCAN, with Löwdin's projections of the states", "program": "our DFT code", "known_error": "In our tests on 61 crystals, our DFT code and VASP agreed within 0.05 eV on a centre and 1 point on a share nine times in ten, but another choice of orbitals often changes a share by 10 to 60% of itself, and typically moves a centre by 0.1 eV, or by 0.3 for an early metal's d and 0.7 for a metal's p."}, "notes": ["Our DFT code projects the states on free atoms' orbitals, made orthogonal by Löwdin's method, and our own script averages over energy, so counts and shares are approximate.", "A shell's centre is the mean energy of the middle 80% of its filled states, over all its element's atoms, and its marks are the means around their 10% and 90% points. Its count includes its share of the bonds, so a formally empty shell has one too.", "Energies are from the Fermi level, and states are counted down to −12 eV, or −17 for La 5d, Ga 4s and Ga 4p. A shell may have gaps between its marks, so its centre is a mean and needn't be a level. Weight in a distant band can pull a mark far out, and the centre too.", "Densities of states are of both spins, and are converged to about 5%, except beside narrow peaks and in dips. Those at the Fermi level are averaged over about 0.1 eV, so beside a steep edge they take in its tail.", "The rest of the states lies in shells that aren't named, such as most elements' outer s, or in no orbital, as between the atoms. Most metals' empty p shells aren't projected on, so their neighbours' counts and shares take in part of that weight.", "The d shell of La is wide enough to take in part of the neighbours' states, so its weight in the filled states and at the Fermi level can be too high.", "The f shell of La is empty in the free atom, so its count is mixed in from other states, and its weight in the filled states and at the Fermi level depends much on the projection."], "values": {"filled_shells": {"La 5d": {"electrons_per_atom": 2.1, "centre_eV": -2.22, "lower_mark_eV": -7.1, "upper_mark_eV": -0.4}, "La 4f": {"electrons_per_atom": 0.1, "centre_eV": -1.6, "lower_mark_eV": -5.0, "upper_mark_eV": -0.3}, "Ni 3d": {"electrons_per_atom": 8.9, "centre_eV": -2.17, "lower_mark_eV": -3.3, "upper_mark_eV": -1.3}, "Ga 4s": {"electrons_per_atom": 1.0, "centre_eV": -6.82, "lower_mark_eV": -9.5, "upper_mark_eV": -3.2}, "Ga 4p": {"electrons_per_atom": 2.1, "centre_eV": -3.1, "lower_mark_eV": -7.8, "upper_mark_eV": -0.7}}, "states_at_the_fermi_level_per_eV_per_atom": 0.3, "mean_states_per_eV_per_atom_in_ranges_from_the_fermi_level": {"−1.5 to 0 eV": 0.52, "−0.3 to 0 eV": 0.28, "0 to 0.3 eV": 0.32, "0 to 1.5 eV": 0.36}, "shares_at_the_fermi_level_percent": {"Ga 4p": 40, "La 5d": 38, "Ga 4s": 7, "Ni 3d": 7, "La 4f": 5, "the rest": 3}, "states_at_the_fermi_level_per_eV_per_atom_of_its_element": {"La 5d": 0.53, "La 4f": 0.075, "Ni 3d": 0.28, "Ga 4s": 0.03, "Ga 4p": 0.17}}, "structure": {"cell": {"a": 4.296, "b": 4.345, "c": 15.283}, "sites": [["La", "1a", 0, 0, 0], ["La", "2s", 0.5, 0, 0.2543], ["Ni", "1d", 0.5, 0, 0.5], ["Ga", "2q", 0, 0, 0.4166], ["Ga", "2r", 0, 0.5, 0.1594], ["Ga", "2r", 0, 0.5, 0.3193], ["Ga", "2t", 0.5, 0.5, 0.0814], ["Ga", "2t", 0.5, 0.5, 0.4167]], "relaxed_in": "r²SCAN", "starting_structure": "a calculated one, made by putting other elements into a structure from the Materials Project or the Crystallography Open Database and relaxing it with the learned potential PET-OMat"}, "ground_state": {"method": "r²SCAN", "program": "our DFT code", "energy_above_hull_meV_per_atom": 0, "magnetic_order": "none"}, "notes_on_the_results": {"notes": ["Within 1.5 eV of the Fermi level the density of states, per eV and atom and averaged over about 0.1 eV, is highest (0.70) at +1.40 eV. Within 1.5 eV of the Fermi level it is lowest (0.21) at +0.75 eV."]}, "run_times": {"this_property": ["Our DFT code, r²SCAN single point with density of states (14 atoms, 192 k-points, 1,125-point k-mesh for the density of states): 46 s on 16 vCPUs (AMD EPYC)."]}}